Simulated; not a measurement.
{"formula": "Mn3NpO6F2", "space_group": "C2/m", "property": "effective masses", "method": {"name": "r²SCAN+U without spin–orbit coupling or phonons, as the bare bands' conductivity masses, averaged over each edge's carriers at 300 K", "program": "The DFT code and BoltzTraP2 26.3.1", "known_error": "We have no test on magnets or on f bands, whose masses depend strongly on the functional and the U."}, "notes": ["A carrier's mass is the harmonic mean over directions.", "The distance to the next band is the least at one k-point, among the states within 0.1 eV of the edge.", "A density-of-states mass is that of one band with both spins which would hold as many carriers.", "The moments are held in their order, which a real crystal may have lost at 300 K. Another order, even of nearly the same energy, can halve or double a heavy mass.", "These masses can depend strongly on the U, and with the same U two codes differed by a quarter in one of our tests. Real carriers in such a crystal may hop as small polarons, which are left out.", "In reality an actinide's 5f bands are much changed by spin–orbit coupling and by correlation, which are left out, so the figures for any edge that is made of them are only a rough guide.", "Coordinates of k are in the reciprocal axes of the conventional cell.", "The remaining notes are on the crystal's structure and ground state.", "A partly filled 5f shell has several states in r²SCAN, and a calculation can end in one that is up to 0.1 eV per atom above the lowest, with another gap and another ranking of the magnetic orders.", "The ground state's moments on neptunium are the spins alone, without the orbital moments that spin–orbit coupling brings. The real moments on neptunium, and their order, may be quite different, or they may vanish.", "r²SCAN puts the filled 5f levels of neptunium too high and the empty ones too low, so the real gap may be much wider than r²SCAN's, as it was by 1.5 to 2 eV in our tests of three dioxides.", "r²SCAN+U can choose the wrong magnetic order, or give one to a crystal that really has none."], "caution": "Some of these results are doubtful; see the notes after them.", "values": {"electron_mass_mₑ": 2.5, "electron_masses_by_direction_mₑ": {"along b": 1.9, "at 16° from the normal to the bc plane": 2.2, "at 16° from c": 4.5}, "electron_density_of_states_mass_mₑ": 3.2, "effective_density_of_conduction_states_at_300_K_per_cm3": 1.4e+20, "conduction_bottom_at": "zone-boundary point k = (0.5, 0.5, −0.5)", "distance_to_the_next_conduction_band_of_its_spin_eV": 0.2, "distance_to_the_conduction_bottom_of_the_other_spin_eV": 0.5, "hole_mass_mₑ": 2.9, "hole_masses_by_direction_mₑ": {"along b": 1.7, "at 7° from c": 2.7, "at 7° from the normal to the bc plane": 12}, "hole_density_of_states_mass_mₑ": 3.3, "effective_density_of_valence_states_at_300_K_per_cm3": 1.5e+20, "valence_top_at": "zone-boundary point k = (0.5, 0.5, 0)", "distance_to_the_next_valence_band_of_its_spin_eV": 0.39, "distance_to_the_valence_top_of_the_other_spin_eV": 1.7}, "structure": {"cell": {"a": 10.633, "b": 6.138, "c": 4.554, "beta": 94.73}, "sites": [["Mn", "2a", 0, 0, 0], ["Mn", "4f", 0.25, 0.25, 0.5], ["Np", "2d", 0, 0.5, 0.5], ["O", "4i", 0.3119, 0, 0.2999], ["O", "8j", 0.0851, 0.2578, 0.2772], ["F", "4i", 0.1641, 0, 0.7595]], "relaxed_in": "r²SCAN+U (U = 1.7 eV on Mn)", "starting_structure": "a calculated one from the Alexandria database"}, "ground_state": {"method": "r²SCAN+U", "program": "dft", "energy_above_hull_meV_per_atom": 51, "magnetic_order": "ferromagnetic"}, "notes_on_the_results": {"notes": ["The gap of these bands, 0.72 eV, is well under HSE06's, 1.73, so their edges may be other states than the real ones, or have other shapes.", "The remaining notes are on the crystal's structure and ground state.", "The gap depends on the magnetic order: on the k-points of the final runs in r²SCAN+U, an order with opposed spins at +4.9 meV per Mn or Np atom has a gap about 0.4 eV wider than the given order's."]}, "run_times": {"this_property": ["r²SCAN+U single point with band energies, 5 runs (12 atoms, 320 k-points, spin-polarised): from 45 s (bands at 105 k-points) to 92 s (bands at 320 k-points) on 16 vCPUs (Intel Xeon), summing to 4.9 min.", "BoltzTraP2, band interpolation and Boltzmann transport (12 atoms, 5 bands, 619 irreducible k-points): 8 s on 4 vCPUs (AMD EPYC).", "Together these used 79 vCPU-minutes."]}}